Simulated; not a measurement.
{"formula": "YSc2Mg", "space_group": "I4/mmm", "property": "electric field gradients and quadrupole couplings", "method": {"name": "r²SCAN", "program": "dft", "known_error": "In our tests on 74 crystals, none a known magnet or with a U, 83 quadrupole couplings lay typically 10% from the measured ones, but small ones can be far off, and in four salts with nearly degenerate d orbitals Fe's Mössbauer splittings were mostly 1.6 to 3 times too large."}, "notes": ["The gradients are for atoms at rest. Vzz is the tensor's principal value of largest size. A coupling is the size of eQVzz/h, for the isotope's tabulated quadrupole moment Q (Stone, IAEA, INDC(NDS)-0833, 2021). A site's number counts its element's sites in the structure's order.", "The gradients are those of the magnetic state, whose order, uneven filling of the orbitals or slight distortion can give a site a gradient or an asymmetry that the structure's symmetry forbids. Where it makes a site's atoms differ, the largest is given. An NQR line leaves out the hyperfine field of that order, which would split it.", "The remaining notes are on the crystal's structure and ground state.", "r²SCAN can give a metal moments that are too large, or that the real one lacks, and can choose the wrong order."], "caution": "Some of these results are doubtful; see the notes after them.", "structure": {"cell": {"a": 4.933, "c": 17.363}, "sites": [["Y", "4e", 0, 0, 0.127], ["Sc", "4c", 0, 0.5, 0], ["Sc", "4e", 0, 0, 0.376], ["Mg", "4d", 0, 0.5, 0.25]], "relaxed_in": "r²SCAN", "starting_structure": "a calculated one from the Alexandria database"}, "values": {"sites": {"Y": {"Vzz_1e21_V_per_m2": 0.57, "asymmetry": 0.0}, "Sc1": {"Vzz_1e21_V_per_m2": 1.44, "asymmetry": 0.77, "Vzz_axis": "along c", "isotope": "45Sc", "quadrupole_coupling_size_MHz": 7.63, "highest_NQR_line_MHz": 1.53}, "Sc2": {"Vzz_1e21_V_per_m2": 0.08, "asymmetry": 0.0, "Vzz_axis": "along c", "isotope": "45Sc", "quadrupole_coupling_size_MHz": 0.403, "highest_NQR_line_MHz": 0.086}, "Mg": {"Vzz_1e21_V_per_m2": -0.44, "asymmetry": 0.0, "isotope": "25Mg", "quadrupole_coupling_size_MHz": 2.12, "highest_NQR_line_MHz": 0.637}}}, "ground_state": {"method": "r²SCAN", "program": "dft", "energy_above_hull_meV_per_atom": 58, "magnetic_order": "antiferromagnetic"}, "notes_on_the_results": {"notes": ["At Y and Mg, a coarser mesh of k-points may change the gradient by up to a quarter, or by 0.04 × 10²¹ V/m² where it is small."]}, "run_times": {"this_property": ["r²SCAN single point with electric field gradients, 2 runs (16 atoms, spin-polarised): 38 s (196 k-points) and 60 s (486 k-points) on 16 vCPUs (Intel Xeon)."]}}